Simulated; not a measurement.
{"formula": "Mg2ZnAs2", "space_group": "Ibam", "property": "elastic stiffness", "method": {"name": "r²SCAN, from the stresses under strains of about 1% with the atoms relaxed, at 0 K", "program": "dft", "known_error": "In our tests of r²SCAN on semiconductors and insulators without moments, the bulk modulus was typically 6% from the measured one (167 crystals), and the shear modulus 4%, mostly too high (57). The strained cells have tetrahedra with Blöchl's correction."}, "notes": ["The constants are the independent ones, in Voigt's notation, with x along a and y in the plane of a and b.", "The first three moduli are a polycrystal's, as Hill's means of Reuss's and Voigt's bounds, and they give the sound speeds and the Debye temperature. The hydrostatic bulk modulus is a single crystal's, in the limit of zero pressure. The minimum conductivity is Cahill's estimate of what vibrations alone would carry in the same solid fully disordered, at high temperature, and isn't the crystal's.", "An elastically stable crystal can still have unstable vibrations."], "caution": "The crystal's structure or ground state is in some doubt; see the notes after the results.", "values": {"bulk_modulus_GPa": 64.4, "shear_modulus_GPa": 32.6, "young_modulus_GPa": 83.6, "poisson_ratio": 0.28, "elastically_stable": true, "elastic_constants_GPa": {"C11": 102, "C12": 46.3, "C13": 40.1, "C22": 86.9, "C23": 63.9, "C33": 91.2, "C44": 56.9, "C55": 49.2, "C66": 36.9}, "density_g_per_cm3": 4.44, "hydrostatic_bulk_modulus_GPa": 64.3, "bulk_modulus_bounds_GPa": [64.3, 64.5], "shear_modulus_bounds_GPa": [27.9, 37.2], "universal_anisotropy_index": 1.7, "bulk_over_shear_modulus": 1.98, "young_moduli_along_x_y_z_GPa": [76.1, 38.2, 43.7], "linear_compressibilities_along_x_y_z_per_TPa": [5.66, 4.66, 5.21], "longitudinal_sound_speed_km_per_s": 4.93, "transverse_sound_speed_km_per_s": 2.71, "mean_sound_speed_km_per_s": 3.02, "debye_temperature_K": 333, "minimum_lattice_thermal_conductivity_W_per_m_K": 0.79}, "structure": {"cell": {"a": 6.477, "b": 11.012, "c": 5.532}, "sites": [["Mg", "8j", 0.1549, 0.368, 0], ["Zn", "4a", 0, 0, 0.25], ["As", "8j", 0.242, 0.1299, 0]], "relaxed_in": "r²SCAN", "starting_structure": "a guess, made by putting other elements into another crystal's structure, and relaxing or resizing it with learned potentials"}, "ground_state": {"method": "r²SCAN", "program": "dft", "energy_above_hull_meV_per_atom": 83, "magnetic_order": "none"}, "notes_on_the_results": {"notes": ["The remaining notes are on the crystal's structure and ground state.", "Another structure of this formula, one from the Materials Project in space group P3m1, lies 74 meV per atom below the crystal.", "In r²SCAN, a gap as narrow as this crystal's is often half the real one, or less."]}, "run_times": {"this_property": ["r²SCAN relaxation in a fixed cell for the elastic constants, 6 runs (10 atoms, 12×12×12 k-mesh): from 36 s (3 steps) to 57 s (4 steps) on 16 vCPUs (AMD EPYC), summing to 4.5 min."]}}